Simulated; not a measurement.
{"title": "On SrF₂(111), one Sr atom takes 2 py", "sort": "ligand addition", "process": "A model of a step in thermal atomic layer etching. Materials and reagents are varied systematically, so this pair needn't be a known or workable etch.", "surface": "SrF₂(111). The reacting atom is one of the top Sr atoms, chosen for its low coordination. It starts with 7 F as neighbours, of which no F is terminal.", "notation": "Each energy is that of its equation's right side less the left, so it's negative where energy is released. What isn't in square brackets is a gas. py is pyridine.", "series": [{"series": "On fluorides and fluorinated surfaces, a metal atom takes 2 py", "what_changes": "the surface", "here": "SrF₂(111)"}, {"series": "On the (111) face of a fluorite difluoride, a metal atom takes 2 py", "what_changes": "the compound", "here": "SrF₂"}, {"series": "On SrF₂(111), one Sr atom takes 2 of a neutral base", "what_changes": "the ligand", "here": "py"}, {"series": "On SrF₂(111), one Sr atom takes one py after another", "what_changes": "their number", "here": 2}], "method": {"slab": "The slab was cut from the crystal, at r²SCAN+rVV10's lattice, as a stoichiometric and nonpolar one whose ending the learned potential PET-MAD chose. Both its sides were relaxed in r²SCAN+rVV10 before its lowest atoms were held. For this record DFT relaxed all but the 18 held atoms of the slab's 81 (Sr₂₇F₅₄), in a periodic cell of 12.23 by 12.23 Å at 60° (1.29 nm²) that is 27.5 Å high.", "dft": "Plane-wave PAW DFT in our DFT code, with a cutoff of 570 eV (around which the plane waves fade out), the Γ point alone, Gaussian smearing of 0.02 eV and a dipole correction. Each gas is one molecule in a box, at the same cutoff. Structures were converged on r²SCAN+rVV10's own forces, to 0.03 eV/Å unless a doubt says otherwise, by our optimiser, in which a learned potential only chooses the next point. Each energy is then a single point with a search for lower electronic states, magnetic ones included. The values in HSE06-D3(BJ), rev-vdW-DF2, RPBE and ωB97M-V are such single points on r²SCAN+rVV10's structures, and not those methods' own minima or saddles. RPBE has no dispersion term, so can put a state that dispersion binds, as it does a large adsorbed molecule, far too high.", "search": "Each changed surface was searched with the potential PET-MAD-S 1.6, learned from r²SCAN without spin, with D3(BJ) added, in 144 to 480 relaxations from random starts, short hot dynamics, ligands placed anew and hops of anions. Only forms in which every ligand is whole and bonded to the reacting atom, and no other metal atom has moved by over 1.6 Å, were counted. Those counts include a deeper search, from new starts and with more moves of anions, for the surface with 2 py on its Sr atom and the surface without its Sr atom and 2 F. The vacancy was also searched without the limit on moves, which gained 0.1 eV at most. Molecules' shapes and spins were searched with the learned potential OrbMol-v2. DFT relaxed the lowest one or few of each, and its own lowest is given. A lower form may exist.", "crystal": "The bulk crystal is SrF₂ in the space group Fm-3m, relaxed in r²SCAN+rVV10, with a 6×6×6 mesh of k-points."}, "known_errors": ["This sort of step hasn't been checked against measurements on surfaces.", "A search with twice the effort and another seed led DFT to a form of one of the changed surfaces over 0.1 eV lower in 11 of 46 repeated cases (by up to 1.33 eV). Those repeats were made without any deeper search. On halides, slabs with 1.5 to 2.1 times the atoms changed 12 cases' energies by 0.076 eV on average (2.1% of their mean size), and by at most 0.22. VASP, on the same structures and where it found the same total moments, changed 26 cases' energies by 0.035 eV on average (1.3% of their mean size), and by at most 0.18. A finer k-mesh changed 24 cases' energies by 0.007 eV on average (0.2% of their mean size), and by at most 0.08.", "With two or more ligands on the atom, one search alone can miss a far lower form. ", "Molecules and crystals passed our check of the changes between like cases, against measured or tabulated enthalpies, which include the vibrations that these energies lack. r²SCAN+rVV10's mean errors, with their shares of the enthalpies' mean size, were 0.17 eV (5%) for 19 sublimations of halides, 0.10 eV (9%) for 13 gaseous dimers and adducts, 0.31 eV (33%) for 9 gas reactions that each exchange two to four F for Cl (half of it from InF₃ alone) and 0.33 eV (35%) for 4 reactions that form gaseous acetylacetonates. In the first two groups its values mostly lie above the enthalpies. On r²SCAN+rVV10's structures the four shares were 4, 8, 50 and 52% in HSE06-D3(BJ); 11, 10, 39 and 46% in rev-vdW-DF2; 43, 42, 41 and 53% in RPBE; 4, 5, 35 and 24% in ωB97M-V.", "Energies are electronic ones, extrapolated to no smearing, with no zero-point, thermal or entropy terms and no spin–orbit coupling. They hold for this slab and coverage, and the slab's size wasn't varied for this case.", "These are differences between minima. No barrier was calculated, nor any decomposition of the ligands, and each gas is the one written molecule, though some would condense or form larger ones."], "doubts": ["Some of these results are doubtful; see the notes after them."], "values": [{"quantity": "energy to take up the last ligand", "definition": "[the surface with 1 py on its Sr atom] + pyridine → [the surface with 2 py on its Sr atom]", "eV": {"r²SCAN+rVV10": -0.38, "HSE06-D3(BJ)": -0.39, "rev-vdW-DF2": -0.23, "RPBE": 0.65, "ωB97M-V": -0.38}, "agreement": "The 4 methods with dispersion agree on the sign, and span 0.16 eV, or 42% of r²SCAN+rVV10's value. RPBE, without dispersion, has the opposite sign to r²SCAN+rVV10."}, {"quantity": "energy for the atom to leave with its ligands", "definition": "[the surface with 2 py on its Sr atom] → [the surface without its Sr atom and 2 F] + SrF₂(py)₂", "eV": {"r²SCAN+rVV10": 5.97, "HSE06-D3(BJ)": 5.9, "rev-vdW-DF2": 5.27, "RPBE": 3.2, "ωB97M-V": 6.02}, "agreement": "The 4 methods with dispersion agree on the sign, and span 0.75 eV, or 13% of r²SCAN+rVV10's value. RPBE, without dispersion, has the same sign as r²SCAN+rVV10."}, {"quantity": "energy for the atom to leave as its plain halide", "definition": "[the starting surface] → [the surface without its Sr atom and 2 F] + SrF₂", "eV": {"r²SCAN+rVV10": 6.8, "HSE06-D3(BJ)": 6.65, "rev-vdW-DF2": 6.22, "RPBE": 5.05, "ωB97M-V": 6.88}, "agreement": "The 4 methods with dispersion agree on the sign, and span 0.66 eV, or 10% of r²SCAN+rVV10's value. RPBE, without dispersion, has the same sign as r²SCAN+rVV10."}, {"quantity": "energy of the whole removal from this site", "definition": "[the starting surface] + 2 pyridine → [the surface without its Sr atom and 2 F] + SrF₂(py)₂", "eV": {"r²SCAN+rVV10": 4.98, "HSE06-D3(BJ)": 4.82, "rev-vdW-DF2": 4.49, "RPBE": 3.7, "ωB97M-V": 5.03}, "agreement": "The 4 methods with dispersion agree on the sign, and span 0.54 eV, or 11% of r²SCAN+rVV10's value. RPBE, without dispersion, has the same sign as r²SCAN+rVV10."}, {"quantity": "energy of the whole removal from the bulk crystal", "definition": "[one Sr atom's share of the bulk crystal] + 2 pyridine → SrF₂(py)₂", "eV": {"r²SCAN+rVV10": 2.82, "HSE06-D3(BJ)": 2.76, "rev-vdW-DF2": 2.47, "RPBE": 1.94, "ωB97M-V": 2.79}, "agreement": "The 4 methods with dispersion agree on the sign, and span 0.35 eV, or 12% of r²SCAN+rVV10's value. RPBE, without dispersion, has the same sign as r²SCAN+rVV10."}], "notes": ["In the search for the surface with 2 py on its Sr atom, the learned potential met a form 0.40 eV below its own lowest, in which a ligand was no longer bonded to the reacting atom, and which DFT didn't calculate. That form was passed over, so the state may be metastable."], "states": {"about": "All of these are r²SCAN+rVV10's, unless a key names another method. An atom's number is its place in the cell, and a bonded neighbour is any atom within about 1.3 times the sum of the covalent radii. A slab's gap and edges are those of the whole thin slab at its k-points, surface states and underside included, so they aren't the material's own. Where a molecule has no bound empty level, its LUMO is a state of its box. The dipole is the whole cell's, and is positive where its positive end is on top. Numbers differ from state to state. Positions are those of the reacting atom, its ligands and their bonded neighbours, or of the atoms around a vacancy, with the vacuum along +z.", "each": [{"state": "the starting surface", "formula": "Sr₂₇F₅₄", "bonded_neighbours_Å": {"Sr21": "F45 2.47, F70 2.49, F71 2.49, F65 2.49, F43 2.50, F63 2.50, F44 2.50"}, "bonds_that_tie_it_to_the_surface_Å": {"Sr21": [2.47, 2.49, 2.49, 2.49, 2.5, 2.5, 2.5]}, "bader_charges_e": {"Sr21": 1.72}, "gap_eV": {"r²SCAN+rVV10": 7.2, "HSE06-D3(BJ)": 8.32}, "band_edges_from_the_vacuum_eV": {"r²SCAN+rVV10": {"highest_filled": -8.15, "lowest_empty": -0.95}, "HSE06-D3(BJ)": {"highest_filled": -9.22, "lowest_empty": -0.9}}, "dipole_e_Å": 0.0, "positions_Å": "Sr21 10.19 3.53 13.45; F43 10.19 1.17 12.61; F44 12.23 4.70 12.61; F45 10.19 3.53 10.98; F63 8.15 4.70 12.61; F65 12.23 2.35 14.26; F70 10.19 5.88 14.25; F71 8.15 2.35 14.26"}, {"state": "the surface with 1 py on its Sr atom", "formula": "Sr₂₇C₅H₅NF₅₄", "bonded_neighbours_Å": {"Sr21": "F63 2.51, F65 2.51, F71 2.53, F43 2.53, F44 2.53, F70 2.53, F45 2.55, N82 2.73"}, "bonds_that_tie_it_to_the_surface_Å": {"Sr21": [2.51, 2.51, 2.53, 2.53, 2.53, 2.53, 2.55]}, "ligands'_bonds_to_metal_atoms_Å": ["py: N82–Sr21 2.73"], "rise_from_its_starting_place_Å": 0.09, "bader_charges_e": {"Sr21": 1.72, "N82": -1.28, "sum over the ligands": 0.02}, "gap_eV": {"r²SCAN+rVV10": 4.88, "HSE06-D3(BJ)": 5.89}, "dipole_e_Å": 0.51}, {"state": "the surface with 2 py on its Sr atom", "formula": "Sr₂₇C₁₀H₁₀N₂F₅₄", "other_starts_relaxed_by_dft_lie_higher_by_eV": [0.0, 1.21, 1.21], "bonded_neighbours_Å": {"Sr21": "F65 2.49, F53 2.51, F71 2.52, F44 2.54, F40 2.54, F72 2.62, F43 2.63"}, "bonds_that_tie_it_to_the_surface_Å": {"Sr21": [2.49, 2.51, 2.52, 2.54, 2.54, 2.62, 2.63]}, "ligands'_bonds_to_metal_atoms_Å": ["py: N82–Sr21 3.23", "py: N93–Sr21 3.28"], "rise_from_its_starting_place_Å": 0.23, "bader_charges_e": {"Sr21": 1.73, "N82": -1.25, "N93": -1.25, "sum over the ligands": 0.02}, "gap_eV": {"r²SCAN+rVV10": 4.42, "HSE06-D3(BJ)": 5.63}, "band_edges_from_the_vacuum_eV": {"r²SCAN+rVV10": {"highest_filled": -6.16, "lowest_empty": -1.73}, "HSE06-D3(BJ)": {"highest_filled": -6.98, "lowest_empty": -1.35}}, "dipole_e_Å": 0.62, "positions_Å": "Sr21 10.24 3.50 13.67; F40 10.19 1.18 12.65; F43 10.20 3.52 11.04; F44 12.22 4.70 12.65; F53 10.12 5.95 14.24; F65 12.35 2.28 14.19; F71 8.06 2.38 14.24; F72 8.15 4.71 12.64; N82 11.99 4.62 16.14; C83 11.76 5.83 16.65; C84 12.63 6.48 17.52; C85 13.80 5.84 17.90; C86 14.04 4.57 17.40; C87 13.11 4.01 16.53; H88 10.84 6.30 16.31; H89 12.38 7.47 17.88; H90 14.50 6.31 18.57; H91 14.94 4.02 17.66; H92 13.27 3.01 16.12; N93 10.15 1.39 16.18; C94 11.24 0.72 16.54; C95 11.22 -0.45 17.28; C96 10.00 -0.97 17.67; C97 8.85 -0.28 17.32; C98 8.97 0.89 16.58; H99 12.18 1.15 16.21; H100 12.15 -0.95 17.53; H101 9.94 -1.89 18.24; H102 7.86 -0.64 17.60; H103 8.10 1.46 16.28"}, {"state": "pyridine", "formula": "C₅H₅N", "bader_charges_e": {"N1": -1.24}}, {"state": "the surface without its Sr atom and 2 F", "formula": "Sr₂₆F₅₂", "other_starts_relaxed_by_dft_lie_higher_by_eV": [0.28, 0.48], "bonded_neighbours_Å": {"F62": "Sr20 2.35, Sr19 2.44, Sr18 2.46", "F42": "Sr26 2.36, Sr23 2.44, Sr8 2.46", "F43": "Sr21 2.41, Sr24 2.41, Sr9 2.51", "F44": "Sr9 2.38, Sr18 2.38, Sr8 2.38", "F68": "Sr19 2.34, Sr23 2.34", "Sr20": "F62 2.35, F50 2.39, F51 2.41, F69 2.43, F52 2.46, F65 2.49", "Sr26": "F42 2.36, F50 2.38, F53 2.41, F63 2.43, F56 2.46, F65 2.48", "Sr24": "F58 2.36, F61 2.40, F43 2.41, F67 2.44, F56 2.46, F64 2.47"}, "gap_eV": {"r²SCAN+rVV10": 5.98, "HSE06-D3(BJ)": 7.01}, "dipole_e_Å": 0.24, "positions_Å": "Sr20 8.00 7.05 13.36; Sr24 8.29 14.25 13.37; Sr26 6.03 10.44 13.36; F42 4.12 11.61 12.62; F43 6.28 15.40 12.67; F44 10.20 3.54 10.73; F62 8.04 4.81 12.62; F68 7.66 2.07 14.63"}, {"state": "SrF₂(py)₂", "formula": "SrC₁₀H₁₀N₂F₂", "bonded_neighbours_Å": {"Sr1": "F3 2.19, F2 2.19, N15 2.68, N4 2.69"}, "bader_charges_e": {"Sr1": 1.67, "F2": -0.86, "F3": -0.86, "N4": -1.32, "N15": -1.32}, "homo_lumo_gap_eV": {"r²SCAN+rVV10": 3.76, "HSE06-D3(BJ)": 5.23}, "positions_Å": "Sr1 11.24 7.06 8.52; F2 12.56 5.98 9.89; F3 9.81 6.57 6.93; N4 9.30 8.70 9.39; C5 9.19 9.53 10.44; C6 8.06 10.29 10.68; C7 7.00 10.21 9.79; C8 7.10 9.35 8.70; C9 8.27 8.62 8.53; H10 10.04 9.57 11.11; H11 8.02 10.94 11.54; H12 6.10 10.79 9.95; H13 6.30 9.25 7.98; H14 8.41 7.93 7.70; N15 13.42 8.57 8.05; C16 14.41 8.12 8.83; C17 15.67 8.69 8.83; C18 15.92 9.77 7.99; C19 14.90 10.23 7.18; C20 13.67 9.60 7.24; H21 14.15 7.27 9.46; H22 16.44 8.29 9.48; H23 16.90 10.23 7.97; H24 15.05 11.07 6.50; H25 12.84 9.94 6.62"}, {"state": "SrF₂", "formula": "SrF₂", "bonded_neighbours_Å": {"Sr1": "F3 2.11, F2 2.11"}, "bader_charges_e": {"Sr1": 1.68, "F3": -0.84}}]}, "notes_on_the_results": {"doubts": ["In the surface with 2 py on its Sr atom the ligands come within 2.9 Å of their periodic images, so its energy is that of a crowded layer."]}, "run_times": ["r²SCAN+rVV10 relaxation in our DFT code, with the learned potential PET-MAD choosing the steps, 14 runs (78 to 103 atoms): 25 to 936 s each on 16 vCPUs (AMD EPYC, Intel Xeon).", "r²SCAN+rVV10 single point in our DFT code, with a search for lower electronic states, 14 runs (78 to 103 atoms): 33 to 279 s each on 16 vCPUs (AMD EPYC, Intel Xeon, Intel Xeon 6975P-C).", "search for low forms with the learned potential PET-MAD and D3(BJ), 7 runs (78 to 103 atoms): 886 to 3,784 s each on 16 vCPUs (AMD EPYC, Intel Xeon).", "search for low forms with the learned potential PET-MAD and D3(BJ) (81 atoms): 1,567 s on 32 vCPUs (AMD EPYC).", "rev-vdW-DF2 single point in our DFT code, with a search for lower electronic states, 5 runs (78 to 103 atoms): 29 to 60 s each on 16 vCPUs (AMD EPYC, Intel Xeon).", "RPBE single point in our DFT code, with a search for lower electronic states, 5 runs (78 to 103 atoms): 20 to 84 s each on 16 vCPUs (AMD EPYC, Intel Xeon).", "HSE06-D3(BJ) single point in our DFT code, with a search for lower electronic states, 3 runs (78 to 81 atoms): 13 to 14 s each on one H200.", "ωB97M-V single point in our DFT code, with a search for lower electronic states, 2 runs (78 to 81 atoms): 20 to 23 s each on one H200.", "HSE06-D3(BJ) single point in our DFT code, with a search for lower electronic states, 2 runs (92 to 103 atoms): 208 to 258 s each on 16 vCPUs (AMD EPYC).", "ωB97M-V single point in our DFT code, with a search for lower electronic states, 2 runs (92 to 103 atoms): 751 to 1,194 s each on 16 vCPUs (AMD EPYC, Intel Xeon).", "search for a molecule's low forms with the learned potential OrbMol-v2, 3 runs (3 to 25 atoms): 8 to 102 s each on 8 vCPUs (AMD EPYC, Intel Xeon).", "r²SCAN+rVV10 relaxation of a molecule in our DFT code, with the learned potential OrbMol-v2 choosing the steps, 3 runs (3 to 25 atoms): 28 to 208 s each on 16 vCPUs (AMD EPYC).", "r²SCAN+rVV10 single point of a molecule in our DFT code, with a search for lower electronic states, 2 runs (3 to 11 atoms): 29 to 74 s each on 8 vCPUs (AMD EPYC).", "rev-vdW-DF2 single point of a molecule in our DFT code, with a search for lower electronic states, 2 runs (3 to 11 atoms): 26 to 30 s each on 8 vCPUs (AMD EPYC).", "RPBE single point of a molecule in our DFT code, with a search for lower electronic states, 2 runs (3 to 11 atoms): 10 to 16 s each on 8 vCPUs (AMD EPYC).", "HSE06-D3(BJ) single point of a molecule in our DFT code, with a search for lower electronic states, 2 runs (3 to 11 atoms): 25 to 37 s each on 8 vCPUs (AMD EPYC).", "ωB97M-V single point of a molecule in our DFT code, with a search for lower electronic states, 2 runs (3 to 11 atoms): 75 to 92 s each on 8 vCPUs (AMD EPYC).", "ωB97M-V single point in our DFT code, with a search for lower electronic states (78 atoms): 22 s on one H100.", "r²SCAN+rVV10 single point of a molecule in our DFT code, with a search for lower electronic states (25 atoms): 110 s on 16 vCPUs (Intel Xeon).", "rev-vdW-DF2 single point of a molecule in our DFT code, with a search for lower electronic states (25 atoms): 63 s on 16 vCPUs (AMD EPYC 9755).", "RPBE single point of a molecule in our DFT code, with a search for lower electronic states (25 atoms): 77 s on 16 vCPUs (Intel Xeon).", "HSE06-D3(BJ) single point of a molecule in our DFT code, with a search for lower electronic states (25 atoms): 94 s on 16 vCPUs (Intel Xeon).", "ωB97M-V single point of a molecule in our DFT code, with a search for lower electronic states (25 atoms): 309 s on 16 vCPUs (Intel Xeon 6975P-C).", "r²SCAN+rVV10 single point of the bulk crystal in our DFT code, with a search for lower electronic states (3 atoms): 4 s on 16 vCPUs (AMD EPYC).", "rev-vdW-DF2 single point of the bulk crystal in our DFT code, with a search for lower electronic states (3 atoms): 4 s on 16 vCPUs (AMD EPYC).", "RPBE single point of the bulk crystal in our DFT code, with a search for lower electronic states (3 atoms): 3 s on 16 vCPUs (AMD EPYC).", "HSE06-D3(BJ) single point of the bulk crystal in our DFT code, with a search for lower electronic states (3 atoms): 30 s on 16 vCPUs (AMD EPYC).", "ωB97M-V single point of the bulk crystal in our DFT code, with a search for lower electronic states (3 atoms): 18 s on one H200."]}